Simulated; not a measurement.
{"formula": "Ba2Ga5Sn3", "space_group": "P-4m2", "property": "Mössbauer parameters", "of": {"nucleus": "119Sn"}, "method": {"name": "r²SCAN", "program": "dft", "known_error": "In our tests its isomer shifts missed 27 measured ones by 0.12 mm/s on average, and its splittings were typically a quarter off, and too large for tin(II)."}, "notes": ["The parameters are for atoms at rest. Velocities are for the γ ray of 23.87 keV. The splitting has the sign of eQVzz, for the excited level's tabulated quadrupole moment Q of −132 mb (Stone, IAEA, INDC(NDS)-0833, 2021). A site's number counts its element's sites in the structure's order.", "The isomer shift is against CaSnO₃ or SnO₂, from the density at the nucleus by a straight line that is fitted to the measured shifts of 27 sites. How well it ranks similar crystals hasn't been tested.", "Spin–orbit coupling is left out, which can move the gradients at and beside Sn. In our tests it moved some heavy elements' by next to nothing, and Bi's in Bi₂Se₃ by over half.", "The remaining notes are on the crystal's structure and ground state.", "r²SCAN puts grey tin, the reference for Sn, about 0.1 eV per atom too far below white tin, the metal (against the real difference in Mehl et al., arXiv:2010.07168). So a metal's formation energy can be about 0.1 eV too high for each Sn atom, as our fit to measured intermetallics also finds, with a wide scatter. That changes its energy above the hull only where elemental Sn is a competing phase."], "caution": "The crystal's structure or ground state is in some doubt; see the notes after the results.", "structure": {"cell": {"a": 4.986, "c": 10.643}, "sites": [["Ba", "2g", 0, 0.5, 0.2331], ["Ga", "1a", 0, 0, 0], ["Ga", "1b", 0.5, 0.5, 0], ["Ga", "1c", 0.5, 0.5, 0.5], ["Ga", "2g", 0, 0.5, 0.8954], ["Sn", "1d", 0, 0, 0.5], ["Sn", "2g", 0, 0.5, 0.6374]], "relaxed_in": "r²SCAN", "starting_structure": "a calculated one from the Alexandria database"}, "values": {"sites": {"Sn1": {"isomer_shift_mm_per_s": 2.43, "quadrupole_splitting_mm_per_s": 1.01, "Vzz_1e21_V_per_m2": -12.2, "asymmetry": 0, "Vzz_axis": "along c"}, "Sn2": {"isomer_shift_mm_per_s": 2.03, "quadrupole_splitting_mm_per_s": -0.53, "Vzz_1e21_V_per_m2": 6.11, "asymmetry": 0.58, "Vzz_axis": "at right angles to c"}}, "mean_isomer_shift_mm_per_s": 2.16}, "ground_state": {"method": "r²SCAN", "program": "dft", "energy_above_hull_meV_per_atom": 77, "magnetic_order": "none"}, "notes_on_the_results": {"notes": ["By Löwdin's projections, Sn1's valence shell holds 1.44 s and 2.51 p electrons, of which the p orbital along the axis of Vzz holds 0.96 electrons, and the two across it 0.78 each on average; Sn2's valence shell holds 1.29 s and 2.66 p electrons, of which the p orbital along the axis of Vzz holds 0.84 electrons, and the two across it 0.91 each on average. These counts move charge from anions to cations, so they compare only between sites with like neighbours, and to about 0.03 electron. In our tests an imbalance of under 0.2 electron followed the gradient poorly. In a few test crystals an s electron was worth about +3.6 mm/s of shift, and a p electron −0.4.", "The remaining notes are on the crystal's structure and ground state.", "Another structure of this formula, one from Alexandria in space group C2/c, lies 53 meV per atom below the crystal."]}, "run_times": {"this_property": ["r²SCAN single point with electric field gradients, 2 runs (10 atoms): 10 s (726 k-points) and 36 s (1,440 k-points) on 16 vCPUs.", "r²SCAN single point (10 atoms, 384 k-points): 75 s on 4 vCPUs (Intel Xeon).", "Together these used 17 vCPU-minutes."]}}